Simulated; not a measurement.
{"fragment": "(CH3)2NNH2", "formula": "C2H8N2", "covered_by": "F*, 10 in the cell, or 9.7 a nm²", "face": "Ir(111)", "about": "Part of a network of reactions for the thermal atomic layer deposition of Ir on itself. The slab was cut from the crystal at rev-vdW-DF2's lattice (a = 3.859 Å), and is 11.1 Å thick, with its lowest 67% of atoms held. In rev-vdW-DF2's tests of this slab with Cl, CO and an adatom, a finer k-mesh than the energies' moved an energy of adsorption by up to 0.02 eV (1.0%), a wider cell (where the site was the same) by 0.05 eV (2.3%), and more held layers by 0.06 eV (2.9%), where the percentages are of those energies' mean size.", "method": "Plane-wave PAW DFT in our DFT code. rev-vdW-DF2 made the structures and vibrations, from starts that learned potentials proposed, and r²SCAN+rVV10, optB88-vdW and RPBE are single points on those structures. optB88-vdW is close kin to rev-vdW-DF2, so their agreement shows little. RPBE has no dispersion, so it binds large fragments too weakly, to the slab and to each other. A star marks what is adsorbed. Energies are electronic, with no zero-point energy unless they say so. PET-MAD ran with D3 dispersion. The slab is Ir96, with its lowest 64 atoms held, in a cell of 1.03 nm² by 27.5 Å, with a dipole correction. Its k-mesh is 2×2 shifted for structures and 3×3 shifted for energies, which are extrapolated from a Gaussian smearing of 0.2 eV. Each energy had a search for lower electronic states. rev-vdW-DF2's also tested for a magnet, and the other methods have spin only where it found one. In a bond or a structure the slab's atoms are marked (s) and the layer's (l), and z is from the slab's highest atom under the layer alone. Atoms count as bonded within 1.22 times the sum of their covalent radii plus 0.1 Å, and hollows of different stacking aren't told apart. Wavenumbers are with the slab held still, so by the reduced mass the stretch of a bond to one of its atoms is too low, by up to about half where that atom is much the lighter. The layer is held still too, so the stretch of a heavy atom's bond to one of its light atoms can be several times too low. The layer's copies are spectators, and whatever the equation names is added to them. Every structure has that same count, which stay whole on the slab but are arranged anew, and its energy is taken against the layer alone, as its own search arranged it, which needn't be the lowest way. What is added can squeeze the spectators into the rest of a small cell, which can cost more than on a wide face at this coverage. Only a metal atom that is added, bare or in a complex, may bond to spectators, and not if one of its ligands is their like. Any other bond to one counts as another species, and so as another step. Whether such a layer would form, or last at a process's temperature, isn't tested here.", "the_layer_alone_in_rev-vdW-DF2": {"copies_by_their_bonds": {"F to 1 Ir": 10}}, "known_errors": ["Against 9 binding energies of H, O and small molecules on Ru, Rh and Ir, derived from measurements, the mean absolute error was 0.33 eV (29% of the mean size) in rev-vdW-DF2, 0.49 (43%) in r²SCAN+rVV10, 0.33 (29%) in optB88-vdW and 0.29 (25%) in RPBE. In rev-vdW-DF2, all of them were too strong. RPBE's error is mostly that of NH₃ and two alkanes, which it binds too weakly or not at all. In rev-vdW-DF2, 7 differences between them of over 0.2 eV (0.61 on average) were 25% off, and 100% had the right sign. So rev-vdW-DF2 missed our pass mark (0.2 eV and 25%, with differences under 50% off and 85% right in sign). Trends between faces are barely tested. No measured case had a halogen, a precursor or a large ligand, or was on Mo or a compound.", "That check is of clean faces. Among spectators only two values were checked, water's binding among O on Ru and CO's barrier to burning among O on Rh (with 0.44 of a layer, against the measured 0.5), and the mean absolute error was 0.18 eV (20% of the mean size) in rev-vdW-DF2, 0.33 (37%) in r²SCAN+rVV10, 0.18 (21%) in optB88-vdW and 0.27 (30%) in RPBE. These are too few for a pass.", "A lower arrangement may exist. A fragment that is no step's reactant has seldom had such a start.", "Of 161 random states and tops on covered faces, a search twice as long from another seed found one lower by over 0.1 eV for 29 (18%), by 1.12 eV at most, and only a higher one for 25. It found one for 1 of the 2 that had none.", "In 14 random cases with no spin in the narrower cells, VASP's r²SCAN+rVV10 gave the saddles' heights over their two ends within 0.008 eV of this program's on average (1.0% of their mean size), and 0.04 eV at worst."], "search": "The learned potential PET-MAD relaxed 56 starts, and then 32 changes to the lowest. Some were set aside, as it broke up (2 starts). Another learned potential relaxed the lowest again. DFT relaxed 3 of the proposed structures.", "reaction": "(CH3)2NNH2(g) → (CH3)2NNH2*", "its_energy_eV": {"covered": {"rev-vdW-DF2": -3.81, "r²SCAN+rVV10": -4.25, "optB88-vdW": -3.9, "RPBE": -2.21, "range": "2.04 eV, 58% of their mean size (0.44 eV without RPBE)", "signs": "agree"}, "clean": {"rev-vdW-DF2": -1.85, "r²SCAN+rVV10": -2.19, "optB88-vdW": -1.83, "RPBE": -0.47}}, "rise_from_the_clean_face_eV": {"rev-vdW-DF2": -1.96, "r²SCAN+rVV10": -2.06, "optB88-vdW": -2.07, "RPBE": -1.74, "range": "0.33 eV, 17% of their mean size (0.11 eV without RPBE)", "signs": "agree"}, "in_rev-vdW-DF2": {"bonded": "N to 1 Ir (×2)", "bonded_on_the_clean_face": "N to 1 Ir (×2)", "bonds_to_the_slab_Å": {"N5–Ir(s)": [2.25], "N10–Ir(s)": [2.09]}, "own_bonds_Å": {"C1–N5": 1.49, "N5–C6": 1.49, "N5–N10": 1.5}, "bader_charge_e": 0.59, "bader_charges_e": {"C1": 0.26, "N5": -0.62, "C6": 0.26, "N10": -0.7}, "work_function_eV": {"the_layer_alone": 8.0, "with_it": 6.23}, "wavenumbers_cm-1": "88 128 163 235 239 301 327 405 445 457 596 734 793 877 955 1067 1071 1115 1164 1180 1255 1375 1398 1401 1423 1428 1441 1563 2909 2914 2986 2990 3041 3045 3055 3137", "to_the_nearest_spectators_Å": ["H11–F(l) 1.85", "H12–F(l) 1.86", "H7–F(l) 2.45"], "structure_Å": "C1 0.00 0.00 2.94; H2 -1.10 0.03 2.97; H3 0.42 -0.05 3.96; H4 0.38 0.90 2.43; N5 0.39 -1.22 2.18; C6 0.00 -2.44 2.95; H7 -1.10 -2.46 2.98; H8 0.37 -3.35 2.45; H9 0.41 -2.38 3.97; N10 1.88 -1.23 2.00; H11 2.33 -0.37 2.39; H12 2.32 -2.09 2.40; Ir(s) -0.36 -1.23 0.06; Ir(s) 2.27 -1.23 -0.05; F(l) 3.46 1.03 1.94; F(l) 3.45 -3.49 1.94; F(l) -2.95 -1.24 1.95"}, "run_times": ["a search for a fragment's layers with the learned potential PET-MAD (118 atoms): 2,085 s on 16 vCPUs (AMD EPYC).", "anneals by molecular dynamics, and relaxations with a learned potential, and not DFT (106 atoms): 127 s on one shared H100.", "relaxations with a learned potential, and not DFT, 2 runs (106 to 118 atoms): 1 to 2 s each on one shared H100.", "rev-vdW-DF2 relaxation of a slab in our DFT code, 7 runs (106 to 118 atoms): 62 to 227 s each on 16 vCPUs (AMD EPYC, Intel Xeon).", "rev-vdW-DF2 single point on a slab in our DFT code, with a search for lower electronic states, 3 runs (106 to 118 atoms): 51 to 715 s each on 16 vCPUs (AMD EPYC).", "a search for a fragment's poses with the learned potential PET-MAD (108 atoms): 702 s on 16 vCPUs (AMD EPYC).", "a search for a fragment's poses among spectators with the learned potential PET-MAD (118 atoms): 423 s on 16 vCPUs (Intel Xeon).", "r²SCAN+rVV10 single point on a slab in our DFT code, with a search for lower electronic states, 2 runs (106 to 118 atoms): 230 to 315 s each on 16 vCPUs (AMD EPYC).", "optB88-vdW single point on a slab in our DFT code, with a search for lower electronic states, 2 runs (106 to 118 atoms): 83 to 87 s each on 16 vCPUs (AMD EPYC).", "RPBE single point on a slab in our DFT code, with a search for lower electronic states, 2 runs (106 to 118 atoms): 55 to 71 s each on 16 vCPUs (AMD EPYC).", "rev-vdW-DF2 force constants of an adsorbate by finite differences in our DFT code, 2 runs (118 atoms): 1,195 to 2,629 s each on 16 vCPUs (Intel Xeon)."]}